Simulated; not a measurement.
{"formula": "LiNiInF6", "space_group": "P4_2nm", "property": "electric field gradients and quadrupole couplings", "method": {"name": "r²SCAN+U (U = 2.4 eV on Ni)", "program": "our DFT code", "known_error": "In our tests on 74 crystals, none a known magnet or with a U, 83 quadrupole couplings lay typically 10% from the measured ones, but small ones can be far off, and in four salts with nearly degenerate d orbitals Fe's Mössbauer splittings were mostly 1.6 to 3 times too large."}, "notes": ["The gradients are for atoms at rest. Vzz is the tensor's principal value of largest size. A coupling is the size of eQVzz/h, for the isotope's tabulated quadrupole moment Q (Stone, IAEA, INDC(NDS)-0833, 2021). A site's number counts its element's sites in the structure's order.", "Spin–orbit coupling is left out, which can move the gradients at and beside In. In our tests it moved some heavy elements' by next to nothing, and Bi's in Bi₂Se₃ by over half.", "The gradient at Ni is less sure than the known error says. In our repeats of gradients over 0.3 × 10²¹ V/m² that passed our other checks, our DFT code's and VASP's sizes differed by over a quarter at 17 of 48 sites of Ni and 12 of 44 of Ir, against 4% of all others.", "The gradients are those of the magnetic state, whose order, uneven filling of the orbitals or slight distortion can give a site a gradient or an asymmetry that the structure's symmetry forbids. Where it makes a site's atoms differ, the largest is given. An NQR line leaves out the hyperfine field of that order, which would split it.", "The remaining notes are on the crystal's structure and ground state.", "In our tests on five chlorides and bromides, the gap in r²SCAN with a U was up to 1.5 eV too narrow. We have tested no fluoride, whose gap may be several eV too narrow.", "r²SCAN+U can choose the wrong magnetic order, or give one to a crystal that really has none."], "values": {"sites": {"Li": {"Vzz_1e21_V_per_m2": -0.038, "asymmetry": 0.43, "isotope": "7Li", "quadrupole_coupling_size_MHz": 0.037, "highest_NQR_line_MHz": 0.019}, "Ni": {"Vzz_1e21_V_per_m2": -0.8, "asymmetry": 0.27, "isotope": "61Ni", "quadrupole_coupling_size_MHz": 3.13, "highest_NQR_line_MHz": 1.58}, "In": {"Vzz_1e21_V_per_m2": 4.77, "asymmetry": 0.77, "Vzz_axis": "at right angles to c", "isotope": "115In", "quadrupole_coupling_size_MHz": 89.1, "highest_NQR_line_MHz": 14.1}, "F1": {"Vzz_1e21_V_per_m2": 8.42, "asymmetry": 0.69}, "F2": {"Vzz_1e21_V_per_m2": -8.21, "asymmetry": 0.54}, "F3": {"Vzz_1e21_V_per_m2": 8.91, "asymmetry": 0.78}}}, "structure": {"cell": {"a": 4.749, "c": 9.387}, "sites": [["Li", "2a", 0, 0, 0], ["Ni", "2a", 0, 0, 0.3312], ["In", "2a", 0, 0, 0.6658], ["F", "4c", 0.1908, 0.1908, 0.1667], ["F", "4c", 0.1976, 0.1976, 0.4938], ["F", "4c", 0.2018, 0.2018, 0.8339]], "relaxed_in": "r²SCAN+U (U = 2.4 eV on Ni)", "starting_structure": "a calculated one from the Alexandria database"}, "ground_state": {"method": "r²SCAN+U", "program": "our DFT code", "energy_above_hull_meV_per_atom": 8, "magnetic_order": "antiferromagnetic"}, "notes_on_the_results": {"notes": ["By Löwdin's projections, In's p orbital along the axis of Vzz holds 0.31 electrons, and the two across it 0.33 each on average. These counts move charge from anions to cations, so they compare only between sites with like neighbours, and to about 0.03 electron. In our tests an imbalance of under 0.2 electron followed the gradient poorly."]}, "run_times": {"this_property": ["Our DFT code, r²SCAN+U single point with electric field gradients (36 atoms, 96 k-points, spin-polarised): 81 s on 16 vCPUs (Intel Xeon).", "Our DFT code, r²SCAN+U single point (36 atoms, 96 k-points, spin-polarised): 1.7 min on 16 vCPUs (Intel Xeon).", "Together these used 48 vCPU-minutes."]}}